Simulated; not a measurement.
{"formula": "RbCu2Br3", "space_group": "Cmcm", "property": "phonon spectrum", "method": {"name": "harmonic phonons by finite displacements in r²SCAN+rVV10", "program": "Our DFT code for the forces and phonopy 4.13 for the interpolation, with our own scripts for the force constants and sums", "known_error": "In our tests of r²SCAN, 11 of 136 crystals with a measured structure had an imaginary mode, and in 7 crystals whose lowest mode was at 20i to 73i cm⁻¹, VASP's lay within 9 cm⁻¹ of it."}, "notes": ["The force constants are from frozen waves at 6 distinct wavevectors, on a superlattice that is at least 10 Å across.", "The LO–TO splitting is from Born charges and ε∞ found by perturbation theory in our DFT code with r²SCAN.", "The optical frequencies at Γ are without the shift of the longitudinal modes.", "The zone's boundary is listed only where a wave doubles the cell.", "The dispersion's lines are in the reciprocal axes of the conventional cell, and run from Γ up to the wave that doubles the primitive cell. A point with * is interpolated, which is least sure for the lowest branches, and can make a real mode imaginary. At ζ = 0 the longitudinal modes have their shift for that direction.", "A negative frequency is an imaginary one.", "Wavevectors q are in the reciprocal axes of the conventional cell. After ≡ comes the shortest equivalent one.", "The remaining notes are on the crystal's structure and ground state.", "r²SCAN binds monovalent Cu in halides too weakly against divalent Cu and the metal, by 0.3 to 0.5 eV for each Cu atom in our tests against measurement. So it makes the real CuCl, CuBr and CuI unstable, and halides with less Cu too stable.", "r²SCAN+rVV10 puts Cu's and Ag's filled d levels too high, so such a compound's gap is typically 1 to 2 eV too narrow, and can close."], "caution": "Some of these results are doubtful; see the notes after them.", "structure": {"cell": {"a": 10.051, "b": 12.448, "c": 5.197}, "sites": [["Rb", "4c", 0, 0.1964, 0.25], ["Cu", "8e", 0.3294, 0, 0], ["Br", "4c", 0, 0.6115, 0.25], ["Br", "8g", 0.2089, 0.8691, 0.25]], "relaxed_in": "r²SCAN+rVV10", "starting_structure": "a calculated one from the Materials Project"}, "values": {"has_imaginary_modes": true, "most_imaginary_frequency_cm-1": -11, "most_imaginary_at": "q = (1, 0, 0) ≡ (0, 1, 0)", "highest_frequency_cm-1": 222, "optical_frequencies_at_gamma_cm-1": [13, 27, 31, 36, 43, 44, 47, 49, 58, 62, 62, 65, 72, 74, 74, 74, 76, 90, 92, 94, 124, 129, 137, 138, 140, 142, 148, 152, 153, 175, 181, 216, 217], "highest_longitudinal_frequency_at_gamma_cm-1": 222, "frequencies_at_zone_boundary_cm-1": {"q = (1, 0, 0) ≡ (0, 1, 0)": [-11, 12, 28, 28, 31, 35, 39, 41, 52, 52, 56, 58, 58, 59, 63, 65, 72, 77, 78, 80, 88, 91, 92, 126, 131, 132, 142, 145, 148, 150, 150, 156, 176, 185, 214, 222], "q = (1/2, 1/2, 0)": [12, 14, 25, 30, 36, 37, 38, 40, 43, 51, 53, 54, 57, 58, 62, 67, 71, 76, 80, 85, 88, 90, 95, 125, 131, 134, 138, 141, 148, 152, 152, 154, 179, 182, 216, 220], "q = (1/2, 1/2, 1/2)": [28, 28, 35, 35, 40, 40, 46, 46, 50, 50, 56, 56, 56, 56, 65, 65, 73, 73, 81, 81, 96, 96, 108, 108, 127, 127, 136, 136, 149, 149, 151, 151, 198, 198, 199, 199], "q = (1, 0, 1/2)": [28, 28, 32, 32, 42, 42, 43, 43, 47, 47, 57, 57, 58, 58, 73, 73, 74, 74, 80, 80, 94, 94, 108, 108, 128, 128, 135, 135, 148, 148, 153, 153, 198, 198, 200, 200], "q = (0, 0, 1/2)": [33, 33, 36, 36, 36, 36, 43, 43, 51, 51, 53, 53, 59, 59, 69, 69, 73, 73, 81, 81, 88, 88, 111, 111, 127, 127, 138, 138, 148, 148, 150, 150, 197, 197, 200, 200]}, "dispersion_cm-1": {"(ζ, 0, 0)": {"ζ = 0": [0, 0, 0, 13, 27, 31, 36, 44, 45, 47, 49, 58, 62, 62, 65, 72, 74, 74, 76, 89, 90, 92, 94, 124, 129, 137, 138, 140, 148, 152, 153, 154, 181, 184, 216, 217], "ζ = 1/2*": [12, 17, 24, 28, 29, 36, 40, 42, 45, 48, 53, 53, 56, 60, 64, 65, 73, 74, 79, 86, 88, 92, 94, 125, 130, 135, 141, 142, 147, 151, 152, 154, 179, 184, 215, 220], "ζ = 1": [-11, 12, 28, 28, 31, 35, 39, 41, 52, 52, 56, 58, 58, 59, 63, 65, 72, 77, 78, 80, 88, 91, 92, 126, 131, 132, 142, 145, 148, 150, 150, 156, 176, 185, 214, 222]}, "(0, ζ, 0)": {"ζ = 0": [0, 0, 0, 13, 27, 31, 36, 43, 47, 49, 53, 58, 62, 65, 69, 72, 74, 74, 74, 76, 90, 92, 94, 124, 129, 137, 140, 142, 147, 148, 152, 153, 175, 181, 217, 222], "ζ = 1/2*": [9, 12, 23, 24, 27, 31, 37, 40, 45, 55, 56, 58, 61, 62, 66, 66, 72, 74, 76, 84, 87, 89, 92, 125, 130, 134, 141, 145, 147, 148, 151, 155, 176, 183, 216, 222], "ζ = 1": [-11, 12, 28, 28, 31, 35, 39, 41, 52, 52, 56, 58, 58, 59, 63, 65, 72, 77, 78, 80, 88, 91, 92, 126, 131, 132, 142, 145, 148, 150, 150, 156, 176, 185, 214, 222]}, "(0, 0, ζ)": {"ζ = 0": [0, 0, 0, 27, 31, 35, 36, 43, 44, 47, 49, 58, 62, 62, 65, 72, 74, 74, 74, 78, 92, 94, 107, 124, 129, 137, 138, 140, 142, 148, 152, 161, 175, 181, 216, 217], "ζ = 1/4*": [25, 30, 30, 37, 38, 39, 44, 47, 48, 49, 50, 51, 56, 56, 58, 65, 71, 71, 80, 81, 87, 99, 106, 121, 127, 134, 135, 141, 144, 146, 153, 156, 181, 187, 211, 212], "ζ = 1/2": [33, 33, 36, 36, 36, 36, 43, 43, 51, 51, 53, 53, 59, 59, 69, 69, 73, 73, 81, 81, 88, 88, 111, 111, 127, 127, 138, 138, 148, 148, 150, 150, 197, 197, 200, 200]}}, "density_of_states": {"bin_width_cm-1": 20, "percent_of_modes": [2, 14, 21, 13, 12, 2, 10, 14, 1, 5, 5, 0], "percent_imaginary": "<0.1"}, "mean_frequency_cm-1": null, "zero_point_energy_meV_per_atom": null, "vibrational_entropy_J_per_K_mol_atoms": null, "isochoric_heat_capacity_J_per_K_mol_atoms": null}, "ground_state": {"method": "r²SCAN+rVV10", "program": "our DFT code", "energy_above_hull_meV_per_atom": 5, "magnetic_order": "none"}, "notes_on_the_results": {"notes": ["There are imaginary modes at 1 of the 6 wavevectors that were calculated. The lowest calculated mode is 11i cm⁻¹ at the zone-boundary point q = (1, 0, 0) ≡ (0, 1, 0). It has 81% of its kinetic energy on Br and 17% on Rb. Br moves furthest. So the crystal would probably distort at 0 K, unless zero-point motion prevents it. Heat can make such a structure stable, which harmonic phonons can't show.", "The sums over the modes don't count as values, since they need every mode to be real. With every imaginary mode taken as a real one of the same size, the sums over the zone give a mean frequency of 93 cm⁻¹, a zero-point energy of 17.4 meV per atom, and at 298 K an entropy of 49.8 and a heat capacity of 24.4 J/(K·mol of atoms). The lowest gap in the spectrum runs from 161 to 175 cm⁻¹."]}, "run_times": {"this_property": ["Our DFT code, r²SCAN+rVV10 single point (12 atoms, 96 k-points): 23 s on 4 vCPUs (AMD EPYC).", "Our DFT code, r²SCAN+rVV10 single point, 48 runs: from 9 s (12 atoms, 96 k-points) to 31 s (24 atoms, 48 k-points) on 16 vCPUs (AMD EPYC), summing to 17 min.", "Our DFT code, r²SCAN DFPT permittivity and Born charges with their ground state (12 atoms, 54 k-points, further k-points of its own for the field's response): 40 s on 16 vCPUs (Intel Xeon).", "phonopy, phonon spectrum and thermal properties from given force constants (12 atoms): 4 s on 4 vCPUs (Intel Xeon).", "phonopy, phonon density of states from given force constants (12 atoms): 1 s on 4 vCPUs (Intel Xeon).", "phonopy, phonon dispersion from given force constants (12 atoms): 1 s on 4 vCPUs (Intel Xeon).", "Together these used 4.7 vCPU-hours."]}}